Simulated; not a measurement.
{"formula": "RbCuC2", "space_group": "P4/mmm", "property": "Bader charges", "method": {"name": "r²SCAN, with Bader's analysis of the density", "program": "our DFT code", "known_error": "In our tests on over 100 crystals, our DFT code's and VASP's mean charges of an element differed by 0.01 e in the median, and by about 0.3 e at most, in perchlorates, where our DFT code's match a calculation with all the electrons."}, "notes": ["A Bader charge is not an oxidation state: in a salt it's usually smaller, and in an alloy it also counts how the atoms share the space.", "Our own script averages the atoms' charges, and gives any maximum of the density on a bond between two like atoms of a non-metal or metalloid to those atoms.", "The remaining notes are on the crystal's structure and ground state.", "A real form can lie above another if it is made at high pressure or temperature. DFT can also misrank two forms, as r²SCAN puts rutile above anatase, and hcp Co above bcc.", "In an intermetallic compound, boride, carbide or silicide of a transition metal, the gap in r²SCAN can be too wide as well as too narrow."], "values": {"mean_charges_e": {"Rb": 0.84, "Cu": 0.39, "C": -0.61}, "mean_basin_volumes_Å3": {"Rb": 30.4, "Cu": 29.3, "C": 18.8}}, "structure": {"cell": {"a": 4.504, "c": 4.905}, "sites": [["Rb", "1a", 0, 0, 0], ["Cu", "1d", 0.5, 0.5, 0.5], ["C", "2h", 0.5, 0.5, 0.1271]], "relaxed_in": "r²SCAN", "starting_structure": "a measured one from the Crystallography Open Database"}, "ground_state": {"method": "r²SCAN", "program": "our DFT code", "energy_above_hull_meV_per_atom": 271, "magnetic_order": "none"}, "notes_on_the_results": {"notes": ["The basins leave out 2% of the cell, where the density is under 0.001 electrons per bohr³.", "The remaining notes are on the crystal's structure and ground state.", "Another structure of this formula, a measured one (COD 1536170) in space group P4_2/mmc, lies 7 meV per atom below the crystal."]}, "run_times": {"this_property": ["Our DFT code, r²SCAN single point with Bader charges (4 atoms, 360 k-points): 6 s on 4 vCPUs (AMD EPYC)."]}}